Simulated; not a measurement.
{"property": "how strain changes a hop's barrier", "host": "α-quartz", "formula": "SiO2", "defect": "an interstitial Zn", "symbol": "Zn_i", "method": "Plane-wave PAW DFT, in a supercell of 144 sites with one k-point away from Γ, Gaussian smearing of 0.01 eV and no symmetry, at 0 K and without vibrations, dispersion or spin–orbit coupling. The starts are the lowest form and the highest saddle of the lowest path for long-range travel that a search with elastic bands had found in r²SCAN, without strain and with an older build. r²SCAN relaxed the atoms to 0.005 eV/Å without strain, and to 0.01 at each strain of the series. The saddle, to twice those forces, came from a minimum-mode search that tested its curvature and order once but not its ends, and was mostly followed by relaxations across that mode and our own Newton steps along it. HSE06 and PBEsol each moved the atoms again, without strain. Each method has its own lattice and elastic constants, and its cutoff's middle is 570 eV in r²SCAN, 510 eV in HSE06 and 510 eV in PBEsol. Each relaxed cell was searched for lower electronic states. A strained one starts from the unstrained structure and magnetic order, so another form may come lower under strain. Dipoles come from the stress less the perfect supercell's, averaged over the defect's own symmetry. Charged formation energies have Kumagai and Oba's correction, with r²SCAN's static permittivity and its slope in the strain. Their dipoles take the band edge's own slope, in place of the program's estimated offset. A barrier is a plain difference of energies.", "known_error": "This kind missed its check against measurements. The main methods missed five measured migration volumes, all small, by 93% of their mean size on average. Only one was in a host with a gap, germanium, where r²SCAN has the right sign but over twice the size. No saddle's anisotropy was checked. A migration volume can depend on the supercell's size, mostly in oxides and Ge. In r²SCAN a larger supercell changed 13 of 77 migration volumes by over 10% and 0.5 Å³, with a median of 19% among those. Ten of them were among the 32 in oxides, and two among the five in Ge.", "definitions": "Strain and stress are positive in tension. The conventional cell's a lies along x and its b in the plane of x and y, and tensors are listed as xx, yy, zz, yz, xz and xy. The elastic dipole is minus the formation energy's slope in the strain, with the atoms' chemical potentials fixed. The relaxation volume is that energy's slope in the pressure, where 1 Å³ is 6.24 meV/GPa. It's the crystal's change of volume at a fixed number of sites. An atom's listed neighbours are only its nearest, and may leave out bonds that are over about a tenth longer. A charged defect's values depend on where its electrons go, and have the Fermi level tied to the valence band's top unless they name the conduction band. Where a strain splits either edge, dipoles and slopes take its mean. The barrier is the saddle's energy over the lowest form's, which needn't lie beside it, and leaves out the defect's formation. The migration dipole is the saddle's less the mean over the lowest form's orientations, and a positive migration volume means that pressure raises the barrier. Under biaxial strain the crystal is a film on the named plane with a free face, and under uniaxial stress a bar along the named direction with free sides, both by linear elasticity. Planes or directions that are alike in r²SCAN are listed apart where another method tells them apart. They may be alike only by chance. Otherwise that method's state has less symmetry, or a slight distortion was averaged away in r²SCAN, and then which of them is singled out is arbitrary. Slopes are for the printed orientation under each equivalent plane or direction. The series takes at each sign the one that lowers the energy most, as if the defect could turn, and does so for the form and the saddle separately, so it gives the easiest copy of this hop, which needn't be enough for long-range travel. The barrier's slopes hold only while a strain splits the lowest form's orientations by less than kT.", "notes": ["In this host relaxation volumes, and the slopes that follow from them, can depend on the supercell's size. In r²SCAN a larger supercell changed 5 of 14 tested states' relaxation volumes in this host by 12 to 26%.", "This charge needn't be the stable one at a given Fermi level.", "Without strain, one such path runs only along one line, or any equivalent one, and the search found none as low that spreads further."], "host_crystal": {"space_group": "P3_221", "a_b_c_Å": {"r²SCAN": [4.919, 4.919, 5.416], "HSE06": [4.982, 4.982, 5.467], "PBEsol": [4.949, 4.949, 5.441]}, "volume_per_atom_Å3": {"r²SCAN": 12.61, "HSE06": 13.06, "PBEsol": 12.82}, "bulk_modulus_GPa": {"r²SCAN": 38, "HSE06": 32, "PBEsol": 31}, "elastic_constants_in_r²SCAN_GPa": {"C11": 86, "C12": 9, "C13": 12, "C14": 18, "C24": -18, "C33": 106, "C44": 59, "C56": 18, "C66": 39}, "band_gap_eV": {"r²SCAN": 6.61, "HSE06": 7.7, "PBEsol": 5.73}, "gap_under_pressure_meV_per_GPa": {"r²SCAN": 93.1, "HSE06": 105.0, "PBEsol": 78.1}}, "lowest_form": {"charge": 2, "net_spin_μB": 0, "structure_in_r²SCAN": {"point_group_within_0.1_Å": "2", "in_words": "One Zn lies between the sites, with 4 O at 1.96 to 1.98 Å.", "nearest_atoms_Å": ["Zn 0.00 0.00 0.00", "O -1.68 0.78 0.64", "O 0.16 1.85 -0.64", "O 0.19 -1.67 -1.04", "O 1.35 -1.00 1.05"]}, "Bader_charges_and_volumes_in_r²SCAN": "Zn +1.40 e and 11.0 Å³; the perfect host's O -1.68 e and 17.6 Å³; the perfect host's Si +3.37 e and 2.7 Å³", "elastic_dipole_eV": {"r²SCAN": [0.4, 2.3, 0.1, -0.2, -0.3, -1.7], "HSE06": [0.2, 2.4, -0.6, -0.3, -0.5, -1.8], "PBEsol": [0.0, 1.7, -0.3, -0.2, -0.4, -1.5]}, "relaxation_volume_Å3": {"r²SCAN": 4.1, "HSE06": 3.7, "PBEsol": 2.8}, "relaxation_volume_with_the_Fermi_level_at_the_conduction_band_Å3": {"r²SCAN": 33.9, "HSE06": 37.4, "PBEsol": 27.8}}, "saddle": {"charge": 2, "net_spin_μB": 0, "structure_in_r²SCAN": {"point_group_within_0.1_Å": "2", "in_words": "One Zn lies between the sites, with 2 O at 1.94 to 1.95 Å and 2 O at 2.16 to 2.23 Å. The host's other largest moves are O by 0.36 Å.", "nearest_atoms_Å": ["Zn 0.00 0.00 0.00", "O 0.28 -1.90 -0.29", "O 0.31 1.91 0.24", "O -1.46 0.66 1.44", "O -1.52 -0.68 -1.48", "O 1.30 -0.93 1.77"]}, "Bader_charges_and_volumes_in_r²SCAN": "Zn +1.42 e and 10.3 Å³", "elastic_dipole_eV": {"r²SCAN": [-1.1, 3.5, -1.5, 0.9, 0.0, 0.0], "HSE06": [-1.3, 3.1, -2.5, 0.4, -0.1, -0.4], "PBEsol": [-1.3, 2.7, -1.8, 0.7, 0.0, 0.0]}, "relaxation_volume_Å3": {"r²SCAN": 1.9, "HSE06": -0.4, "PBEsol": 0.1}, "relaxation_volume_with_the_Fermi_level_at_the_conduction_band_Å3": {"r²SCAN": 31.8, "HSE06": 33.2, "PBEsol": 25.1}}, "hop": {"largest_moves_between_its_ends": "Zn by (0.0, -0.1, 1.9) Å", "barrier_eV": {"r²SCAN": 0.07, "HSE06": 0.1, "PBEsol": 0.09}, "migration_dipole_eV": {"r²SCAN": [-2.4, 2.2, -1.5, 0.9, 0.0, 0.0], "HSE06": [-2.6, 1.8, -1.8, 0.4, -0.1, -0.4], "PBEsol": [-2.1, 1.8, -1.5, 0.7, 0.0, 0.0]}, "migration_volume_Å3": {"r²SCAN": -2.1, "HSE06": -4.1, "PBEsol": -2.7}, "slopes_of_the_barrier": {"meV_per_%_of_biaxial_strain": {"(0 0 1)": {"r²SCAN": -1, "HSE06": 5, "PBEsol": 1}}, "meV_per_%_of_strain_under_uniaxial_stress": {"[1 0 0]": {"r²SCAN": 30, "HSE06": 27, "PBEsol": 25}, "[1 1 0]": {"r²SCAN": -15, "HSE06": -6, "PBEsol": -12}, "[0 1 0]": {"r²SCAN": -15, "HSE06": -13, "PBEsol": -12}}}, "classical_rates_with_an_assumed_prefactor_of_1e13_per_s": {"at_400_°C": "A method's barrier is under 3 kT, so such a rate doesn't apply."}}, "agreement_of_the_methods": "Each of the defect's volumes and slopes has 3 methods. Of the 8 that aren't close to zero, they differ on the sign of 1 (the volume of the saddle), and their range is a median 28% of the largest size.", "series_in_r²SCAN": {"hydrostatic_pressure": {"volume_change_%": [-1.5, 0.0, 1.5], "pressure_GPa": [0.59, 0.0, -0.55], "lowest_form": {"mean_distance_from_Zn_to_its_4_nearest_O_Å": [1.969, 1.97, 1.972]}, "saddle": {"mean_distance_from_Zn_to_its_3_nearest_O_Å": [2.017, 2.016, 2.015]}, "barrier_eV": [0.066, 0.073, 0.081]}, "biaxial_strain_on_(0 0 1)": {"strain_%": [-2.0, -1.0, 0.0, 1.0, 2.0], "stress_GPa": [-2.01, -0.96, 0.0, 0.89, 1.7], "volume_change_per_unit_strain": 1.77, "lowest_form": {"mean_distance_from_Zn_to_its_4_nearest_O_Å": [1.966, 1.968, 1.97, 1.973, 1.975]}, "saddle": {"mean_distance_from_Zn_to_its_3_nearest_O_Å": [2.002, 2.015, 2.016, 2.017, 2.029]}, "barrier_eV": [0.076, 0.074, 0.073, 0.072, 0.072]}, "uniaxial_stress_along_[1 0 0]_unless_another_is_named": {"strain_%": [-1.0, 0.0, 1.0], "stress_GPa": [-0.77, 0.0, 0.77], "volume_change_per_unit_strain": 0.74, "lowest_form": {"direction": ["[1 0 0]", null, "[0 1 0]"], "mean_distance_from_Zn_to_its_4_nearest_O_Å": [1.972, 1.97, 1.974]}, "saddle": {"direction": ["[1 0 0]", null, "[1 1 0]"], "mean_distance_from_Zn_to_its_3_nearest_O_Å": [2.024, 2.016, 2.021]}, "barrier_eV": [0.055, 0.073, 0.084]}}, "run_times": ["r²SCAN relaxation and search for lower states of the perfect supercell, in the DFT code (144 atoms): 97 s on 8 vCPUs (AMD EPYC).", "r²SCAN relaxation and search for lower states, in the DFT code (145 atoms): 173 s on 8 vCPUs (AMD EPYC).", "r²SCAN relaxations and searches for lower states under strain of the perfect supercell, in the DFT code, 5 runs (144 atoms): 147 to 279 s each on 8 vCPUs (AMD EPYC).", "r²SCAN relaxations and searches for lower states under strain, in the DFT code (145 atoms): 1,129 s on 8 vCPUs (AMD EPYC).", "r²SCAN saddle search and search for lower states, in the DFT code (145 atoms): 857 s on 8 vCPUs (AMD EPYC).", "r²SCAN saddle searches and searches for lower states under strain, in the DFT code (145 atoms): 1,021 s on 8 vCPUs (AMD EPYC).", "HSE06 relaxation and search for lower states of the perfect supercell, in the DFT code (144 atoms): 24 s on one H200.", "HSE06 relaxation and search for lower states, in the DFT code (145 atoms): 28 s on one H200.", "HSE06 saddle search and search for lower states, in the DFT code (145 atoms): 34 s on one H200.", "PBEsol relaxation and search for lower states of the perfect supercell, in the DFT code (144 atoms): 44 s on 8 vCPUs (AMD EPYC).", "PBEsol relaxation and search for lower states, in the DFT code (145 atoms): 90 s on 8 vCPUs (AMD EPYC).", "PBEsol saddle search and search for lower states, in the DFT code (145 atoms): 101 s on 8 vCPUs (AMD EPYC)."]}